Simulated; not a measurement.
{"material": "amorphous Ga₂O₃ on SiGe₃", "family": "amorphous insulators on silicon, germanium and other cubic channels", "design": {"channel": "SiGe3", "host": "Ga", "guest": null, "share": 0.3, "nitrogen": 0}, "what": "one periodic stack of amorphous Ga₂O₃ and SiGe₃(001), with two interfaces", "formula": "Ga58Ge64O103Si24", "method": "A stack is periodic, with two abrupt interfaces on SiGe₃(001), and has no native oxide, interlayer, hydrogen or fixed charge. The insulator has just enough extra anions to take the electrons of the faces' cut bonds. The channel is an unstrained, ordered cell of eight atoms, and not a random alloy. The insulator was melted and quenched between the faces by the learned potential PET-MAD, with every mass set to 25 u, under restraints that keep the channel whole, its back bonds free of anions, the anions apart and the film unpolarised. Then r²SCAN relaxed it for up to about eight steps at one k-point, with the channel's inner planes held, and lined up the two sides by the potentials at their atoms. The insulator's edges are medians over 6 cells of the glass alone, which PET-MAD quenched and r²SCAN relaxed. They are from PBE0 with 1/ε∞ of exact exchange, in one snapshot of PET-MAD's zero-point and 300 K vibrations. The channel's edges are HSE06's at r²SCAN's lattice, with the valence edge raised as spin–orbit coupling raises r²SCAN's. The code is our DFT code, but for the channel's lattice and spin–orbit shift and the glass's ε∞, which are VASP's.", "check_against_measurements": {"summary": "This method failed its check, against internal photoemission from one group on 12 channels and photoemission from seven groups on silicon. Between channels, a change in the insulator's conduction edge over the channel's valence edge was 0.68 eV off (root mean square), where 0.5 was allowed and predicting no change gives 0.70. A change of insulator was 0.69 eV off for electrons, against 0.64, and 0.87 for holes, against 0.92. Without silica, both were about twice as far off as predicting no change. Against internal photoemission, the conduction edges of insulators other than silica lay 0.5 eV too low on silicon, on average, and 0.5 eV too high on germanium. Barriers for holes were 0.7 eV too high on average, and Al₂O₃'s and HfO₂'s on silicon 0.9 to 2.3 eV too high. Nine of the alloy channels weren't compared, SiGe among them. The channel's gap, which the barrier for electrons subtracts, is unchecked, as are the density, the permittivity and the bonds.", "properties": {}}, "caveats": ["The potential feels no long-range field, and it sets where the ions near the interface end up, and so the interface's dipole. Melting eight pairs again in r²SCAN moved their mean barriers by up to 0.7 eV, and the standard errors leave that out.", "A stack has a gap if r²SCAN gives it over 0.3 eV at its one k-point. The others are averaged in, and the mean is unsound if they are the majority.", "By our own rule, a cell is partly crystallised if its cations' strongest Bragg peak is over half a perfect crystal's. Glassy ones have 0.15 to 0.4 of it, and some lie between.", "The hybrid's gaps of these glasses can miss those of real films by about 2 eV either way. Silica's is 9.9 eV against a measured 8.9 (Afanas'ev and Stesmans, 2000)."], "this_stack": {"electron_barrier_ev": 0.575, "hole_barrier_ev": 3.293, "r2scan_gap_at_one_k_point_ev": 1.084}, "mean_of_all_stacks": {"electron_barrier_ev": -0.103, "hole_barrier_ev": 3.971, "percent_with_a_gap": 50.0}, "partly_crystallised": false, "strongest_bragg_peak_of_the_cations": 0.179, "mean_atom_of_the_channel_faces": {"bonds_to_insulator_anions": 2.062, "bonds_to_insulator_cations": 0.0, "bonds_along_the_face": 0.0, "share_with_under_four_bonds": 0.0}, "largest_force_left_ev_angstrom": 0.046, "quench_ps": 15.3, "structure_from_learned_potential": {"lattice_angstrom": [[11.229, 0.0, 0.0], [0.0, 11.229, 0.0], [0.0, 0.0, 32.14]], "sites_fractional": [["Ge", 0.0261, 0.0114, 0.4336], ["Ge", 0.2373, 0.2305, 0.4412], ["Ge", 0.0196, 0.5271, 0.4353], ["Ge", 0.2387, 0.7313, 0.4327], ["Ge", 0.5276, 0.016, 0.4293], ["Ge", 0.7246, 0.2467, 0.4366], ["Ge", 0.5109, 0.5153, 0.4338], ["Ge", 0.7092, 0.7366, 0.4389], ["Ge", 0.3732, 0.1268, 0.393], ["Ge", 0.3713, 0.6184, 0.3892], ["Ge", 0.8754, 0.13, 0.3965], ["Ge", 0.8685, 0.633, 0.3955], ["Si", 0.1286, 0.3767, 0.396], ["Si", 0.1357, 0.8789, 0.3899], ["Si", 0.627, 0.3835, 0.3904], ["Si", 0.6273, 0.8724, 0.3879], ["Si", 0.2541, 0.0014, 0.3486], ["Si", 0.2473, 0.4927, 0.3494], ["Si", 0.7554, 0.0013, 0.3504], ["Si", 0.7533, 0.5035, 0.35], ["Ge", 0.0019, 0.2532, 0.3518], ["Ge", 0.0, 0.7547, 0.3507], ["Ge", 0.5011, 0.2547, 0.3499], ["Ge", 0.4972, 0.7492, 0.3483], ["Ge", 0.1264, 0.1236, 0.3057], ["Ge", 0.3736, 0.3764, 0.3057], ["Ge", 0.1264, 0.6236, 0.3057], ["Ge", 0.3736, 0.8764, 0.3057], ["Ge", 0.6264, 0.1236, 0.3057], ["Ge", 0.8736, 0.3764, 0.3057], ["Ge", 0.6264, 0.6236, 0.3057], ["Ge", 0.8736, 0.8764, 0.3057], ["Ge", 0.0014, 0.9986, 0.2611], ["Ge", 0.2486, 0.2514, 0.2611], ["Ge", 0.0014, 0.4986, 0.2611], ["Ge", 0.2486, 0.7514, 0.2611], ["Ge", 0.5014, 0.9986, 0.2611], ["Ge", 0.7486, 0.2514, 0.2611], ["Ge", 0.5014, 0.4986, 0.2611], ["Ge", 0.7486, 0.7514, 0.2611], ["Ge", 0.3736, 0.1236, 0.2174], ["Ge", 0.3736, 0.6236, 0.2174], ["Ge", 0.8736, 0.1236, 0.2174], ["Ge", 0.8736, 0.6236, 0.2174], ["Si", 0.1264, 0.3764, 0.2174], ["Si", 0.1264, 0.8764, 0.2174], ["Si", 0.6264, 0.3764, 0.2174], ["Si", 0.6264, 0.8764, 0.2174], ["Si", 0.2486, 0.9986, 0.1747], ["Si", 0.2486, 0.4986, 0.1747], ["Si", 0.7486, 0.9986, 0.1747], ["Si", 0.7486, 0.4986, 0.1747], ["Ge", 0.0014, 0.2514, 0.1747], ["Ge", 0.0014, 0.7514, 0.1747], ["Ge", 0.5014, 0.2514, 0.1747], ["Ge", 0.5014, 0.7514, 0.1747], ["Ge", 0.1264, 0.1236, 0.131], ["Ge", 0.3736, 0.3764, 0.131], ["Ge", 0.1264, 0.6236, 0.131], ["Ge", 0.3736, 0.8764, 0.131], ["Ge", 0.6264, 0.1236, 0.131], ["Ge", 0.8736, 0.3764, 0.131], ["Ge", 0.6264, 0.6236, 0.131], ["Ge", 0.8736, 0.8764, 0.131], ["Ge", 0.0002, 0.9985, 0.0848], ["Ge", 0.2489, 0.2538, 0.085], ["Ge", 0.9998, 0.503, 0.0854], ["Ge", 0.2552, 0.744, 0.0883], ["Ge", 0.4963, 0.0062, 0.087], ["Ge", 0.7556, 0.2478, 0.0833], ["Ge", 0.5062, 0.4966, 0.0847], ["Ge", 0.7482, 0.7535, 0.0838], ["Ge", 0.3722, 0.1279, 0.0399], ["Ge", 0.3778, 0.6224, 0.0425], ["Ge", 0.8811, 0.1187, 0.036], ["Ge", 0.876, 0.6289, 0.038], ["Si", 0.1339, 0.3876, 0.0434], ["Si", 0.1375, 0.8743, 0.0472], ["Si", 0.6371, 0.3813, 0.0394], ["Si", 0.623, 0.889, 0.0446], ["Si", 0.2604, 0.9813, 0.0018], ["Si", 0.2453, 0.5137, 0.9956], ["Si", 0.7213, 0.0176, 0.9975], ["Si", 0.7891, 0.4734, 0.9959], ["Ge", 0.0096, 0.2708, 0.9953], ["Ge", 0.0384, 0.7423, 0.9979], ["Ge", 0.5258, 0.2357, 0.9974], ["Ge", 0.4778, 0.7859, 0.0027], ["O", 0.8217, 0.2462, 0.5656], ["O", 0.8268, 0.7853, 0.6224], ["O", 0.6198, 0.0969, 0.5488], ["O", 0.9608, 0.7213, 0.5283], ["Ga", 0.2276, 0.5847, 0.7529], ["Ga", 0.5279, 0.2014, 0.8913], ["Ga", 0.7855, 0.0163, 0.9063], ["O", 0.3277, 0.3838, 0.8862], ["Ga", 0.8646, 0.9863, 0.8191], ["Ga", 0.6441, 0.9473, 0.5216], ["O", 0.018, 0.672, 0.6093], ["Ga", 0.1745, 0.3638, 0.9122], ["O", 0.3436, 0.2961, 0.8072], ["O", 0.5476, 0.7576, 0.8628], ["O", 0.017, 0.1343, 0.6241], ["Ga", 0.9635, 0.5511, 0.5285], ["O", 0.8851, 0.1384, 0.839], ["O", 0.1747, 0.7481, 0.7569], ["Ga", 0.5847, 0.4917, 0.8639], ["O", 0.4414, 0.2408, 0.7154], ["O", 0.7644, 0.9468, 0.9568], ["O", 0.2318, 0.1153, 0.579], ["Ga", 0.1012, 0.7274, 0.5625], ["Ga", 0.8376, 0.4778, 0.8997], ["O", 0.6782, 0.35, 0.7039], ["Ga", 0.4698, 0.6986, 0.9115], ["O", 0.2283, 0.5626, 0.6303], ["Ga", 0.1922, 0.4728, 0.5832], ["O", 0.146, 0.5306, 0.8991], ["O", 0.0691, 0.8964, 0.5863], ["Ga", 0.3882, 0.8725, 0.5088], ["O", 0.5499, 0.2065, 0.6285], ["O", 0.1345, 0.2498, 0.8674], ["O", 0.3119, 0.7419, 0.8963], ["O", 0.4951, 0.2877, 0.9441], ["Ga", 0.4617, 0.7207, 0.8106], ["O", 0.609, 0.6236, 0.4566], ["O", 0.9002, 0.7712, 0.7355], ["O", 0.9557, 0.1129, 0.724], ["O", 0.3985, 0.1259, 0.8716], ["Ga", 0.9124, 0.3503, 0.5975], ["O", 0.2599, 0.9619, 0.5244], ["Ga", 0.9653, 0.9387, 0.7275], ["O", 0.8153, 0.5008, 0.7352], ["Ga", 0.677, 0.2515, 0.5354], ["O", 0.1675, 0.243, 0.7086], ["O", 0.2816, 0.24, 0.4957], ["O", 0.3881, 0.6444, 0.7634], ["O", 0.8753, 0.5017, 0.5746], ["O", 0.266, 0.3868, 0.9661], ["O", 0.173, 0.9785, 0.8763], ["O", 0.2068, 0.5189, 0.809], ["Ga", 0.4683, 0.2544, 0.7732], ["O", 0.6153, 0.9372, 0.6249], ["O", 0.3803, 0.9061, 0.7293], ["Ga", 0.8533, 0.6221, 0.6179], ["O", 0.3305, 0.5868, 0.9569], ["O", 0.9517, 0.0563, 0.9142], ["Ga", 0.399, 0.3525, 0.5169], ["Ga", 0.2682, 0.1709, 0.8414], ["O", 0.9043, 0.9406, 0.6728], ["O", 0.1725, 0.0365, 0.9672], ["O", 0.6602, 0.828, 0.7024], ["O", 0.7276, 0.3086, 0.4859], ["O", 0.5202, 0.5371, 0.9148], ["O", 0.1236, 0.5631, 0.5426], ["Ga", 0.6444, 0.0902, 0.6064], ["Ga", 0.9449, 0.6038, 0.7296], ["O", 0.5981, 0.3294, 0.8611], ["O", 0.1274, 0.633, 0.4523], ["Ga", 0.7508, 0.2541, 0.8428], ["O", 0.9919, 0.9278, 0.7892], ["O", 0.8778, 0.3618, 0.9951], ["O", 0.3373, 0.7612, 0.4731], ["O", 0.3598, 0.8577, 0.8175], ["Ga", 0.5593, 0.57, 0.6476], ["Ga", 0.0907, 0.9639, 0.9247], ["O", 0.7182, 0.5384, 0.6381], ["O", 0.5468, 0.7626, 0.9549], ["O", 0.8086, 0.9659, 0.5419], ["Ga", 0.1977, 0.6643, 0.9292], ["O", 0.7565, 0.9595, 0.7756], ["Ga", 0.5819, 0.2301, 0.6844], ["Ga", 0.7121, 0.3778, 0.7608], ["Ga", 0.1743, 0.1105, 0.523], ["Ga", 0.4683, 0.5156, 0.7371], ["O", 0.015, 0.1108, 0.5306], ["O", 0.7231, 0.5811, 0.8689], ["O", 0.9273, 0.5644, 0.6684], ["O", 0.7804, 0.4149, 0.8118], ["O", 0.101, 0.5561, 0.7159], ["O", 0.1312, 0.965, 0.7184], ["O", 0.3195, 0.4577, 0.725], ["Ga", 0.7311, 0.7991, 0.7552], ["O", 0.358, 0.8851, 0.985], ["O", 0.6979, 0.2206, 0.7855], ["O", 0.1133, 0.7459, 0.8434], ["Ga", 0.9045, 0.141, 0.6672], ["Ga", 0.0944, 0.6107, 0.6606], ["Ga", 0.4399, 0.3285, 0.606], ["O", 0.8013, 0.0763, 0.6224], ["O", 0.3436, 0.729, 0.6847], ["Ga", 0.9075, 0.0916, 0.5726], ["Ga", 0.337, 0.4436, 0.832], ["O", 0.2389, 0.086, 0.7891], ["O", 0.6293, 0.1218, 0.9823], ["O", 0.4807, 0.4311, 0.6468], ["Ga", 0.1586, 0.2146, 0.6168], ["O", 0.2965, 0.283, 0.6383], ["O", 0.7346, 0.8224, 0.4856], ["Ga", 0.2319, 0.8344, 0.7101], ["O", 0.8535, 0.3183, 0.8868], ["Ga", 0.234, 0.9415, 0.5838], ["O", 0.6787, 0.1269, 0.8845], ["Ga", 0.373, 0.9843, 0.7789], ["Ga", 0.4967, 0.8487, 0.6028], ["Ga", 0.4871, 0.7709, 0.7186], ["O", 0.0828, 0.7954, 0.9435], ["O", 0.6334, 0.1206, 0.4472], ["O", 0.9872, 0.6108, 0.7892], ["O", 0.4265, 0.4305, 0.4689], ["O", 0.4841, 0.6882, 0.6163], ["Ga", 0.2432, 0.8461, 0.8571], ["O", 0.081, 0.353, 0.5948], ["Ga", 0.7446, 0.8902, 0.6582], ["Ga", 0.7086, 0.7551, 0.8558], ["O", 0.9465, 0.4742, 0.4798], ["Ga", 0.9802, 0.2033, 0.8866], ["O", 0.7757, 0.5211, 0.9491], ["O", 0.4603, 0.554, 0.833], ["O", 0.5031, 0.0902, 0.7805], ["Ga", 0.1329, 0.118, 0.7394], ["O", 0.5675, 0.7833, 0.7717], ["O", 0.6711, 0.0994, 0.701], ["O", 0.5546, 0.6137, 0.7037], ["Ga", 0.6602, 0.081, 0.7569], ["O", 0.2589, 0.758, 0.5732], ["O", 0.5182, 0.8556, 0.5462], ["O", 0.1175, 0.7788, 0.668], ["O", 0.9407, 0.553, 0.864], ["O", 0.7978, 0.8952, 0.8649], ["Ga", 0.3039, 0.3182, 0.6949], ["O", 0.3289, 0.3999, 0.5658], ["O", 0.3525, 0.9046, 0.6219], ["O", 0.0475, 0.2849, 0.9399], ["Ga", 0.4066, 0.434, 0.9342], ["Ga", 0.094, 0.5794, 0.8457], ["O", 0.5097, 0.9574, 0.48], ["O", 0.9823, 0.9013, 0.4676], ["Ga", 0.9918, 0.8387, 0.634], ["O", 0.1376, 0.1102, 0.4576], ["O", 0.5308, 0.3206, 0.5508], ["Ga", 0.0445, 0.772, 0.7903], ["Ga", 0.8431, 0.5642, 0.8162], ["O", 0.5454, 0.4061, 0.7706], ["O", 0.7721, 0.7124, 0.8049], ["Ga", 0.8876, 0.8573, 0.51], ["Ga", 0.7973, 0.4434, 0.6791], ["O", 0.1289, 0.6073, 0.9837], ["Ga", 0.3158, 0.7121, 0.6276], ["O", 0.873, 0.3137, 0.6526]]}, "structure_after_r2scan": {"lattice_angstrom": [[11.229, 0.0, 0.0], [0.0, 11.229, 0.0], [0.0, 0.0, 32.14]], "sites_fractional": [["Ge", 0.0243, 0.0049, 0.4347], ["Ge", 0.2332, 0.2261, 0.4417], ["Ge", 0.0177, 0.5236, 0.4353], ["Ge", 0.2349, 0.7269, 0.4336], ["Ge", 0.526, 0.0152, 0.4295], ["Ge", 0.7241, 0.2424, 0.4373], ["Ge", 0.51, 0.5114, 0.4348], ["Ge", 0.7056, 0.7339, 0.438], ["Ge", 0.3717, 0.1259, 0.3938], ["Ge", 0.3699, 0.616, 0.3904], ["Ge", 0.8751, 0.1265, 0.3978], ["Ge", 0.8678, 0.6308, 0.3959], ["Si", 0.1273, 0.3747, 0.3966], ["Si", 0.1351, 0.8766, 0.3909], ["Si", 0.6272, 0.3807, 0.3917], ["Si", 0.6241, 0.8716, 0.3882], ["Si", 0.2526, 0.9997, 0.3487], ["Si", 0.2472, 0.4915, 0.3493], ["Si", 0.754, 1.0, 0.3504], ["Si", 0.7516, 0.5021, 0.35], ["Ge", 0.0012, 0.2506, 0.3519], ["Ge", 0.9994, 0.7537, 0.3506], ["Ge", 0.5008, 0.254, 0.35], ["Ge", 0.4953, 0.7472, 0.3481], ["Ge", 0.1264, 0.1236, 0.3057], ["Ge", 0.3736, 0.3764, 0.3057], ["Ge", 0.1264, 0.6236, 0.3057], ["Ge", 0.3736, 0.8764, 0.3057], ["Ge", 0.6264, 0.1236, 0.3057], ["Ge", 0.8736, 0.3764, 0.3057], ["Ge", 0.6264, 0.6236, 0.3057], ["Ge", 0.8736, 0.8764, 0.3057], ["Ge", 0.0014, 0.9986, 0.2611], ["Ge", 0.2486, 0.2514, 0.2611], ["Ge", 0.0014, 0.4986, 0.2611], ["Ge", 0.2486, 0.7514, 0.2611], ["Ge", 0.5014, 0.9986, 0.2611], ["Ge", 0.7486, 0.2514, 0.2611], ["Ge", 0.5014, 0.4986, 0.2611], ["Ge", 0.7486, 0.7514, 0.2611], ["Ge", 0.3736, 0.1236, 0.2174], ["Ge", 0.3736, 0.6236, 0.2174], ["Ge", 0.8736, 0.1236, 0.2174], ["Ge", 0.8736, 0.6236, 0.2174], ["Si", 0.1264, 0.3764, 0.2174], ["Si", 0.1264, 0.8764, 0.2174], ["Si", 0.6264, 0.3764, 0.2174], ["Si", 0.6264, 0.8764, 0.2174], ["Si", 0.2486, 0.9986, 0.1747], ["Si", 0.2486, 0.4986, 0.1747], ["Si", 0.7486, 0.9986, 0.1747], ["Si", 0.7486, 0.4986, 0.1747], ["Ge", 0.0014, 0.2514, 0.1747], ["Ge", 0.0014, 0.7514, 0.1747], ["Ge", 0.5014, 0.2514, 0.1747], ["Ge", 0.5014, 0.7514, 0.1747], ["Ge", 0.1264, 0.1236, 0.131], ["Ge", 0.3736, 0.3764, 0.131], ["Ge", 0.1264, 0.6236, 0.131], ["Ge", 0.3736, 0.8764, 0.131], ["Ge", 0.6264, 0.1236, 0.131], ["Ge", 0.8736, 0.3764, 0.131], ["Ge", 0.6264, 0.6236, 0.131], ["Ge", 0.8736, 0.8764, 0.131], ["Ge", 0.9978, 0.9989, 0.0855], ["Ge", 0.2472, 0.2536, 0.0856], ["Ge", 0.9967, 0.5042, 0.0858], ["Ge", 0.254, 0.744, 0.0886], ["Ge", 0.4936, 0.007, 0.087], ["Ge", 0.7537, 0.2483, 0.0834], ["Ge", 0.5041, 0.4979, 0.0854], ["Ge", 0.7457, 0.7546, 0.0849], ["Ge", 0.3654, 0.1259, 0.0393], ["Ge", 0.3735, 0.6195, 0.0425], ["Ge", 0.876, 0.1157, 0.036], ["Ge", 0.8694, 0.6297, 0.0384], ["Si", 0.1282, 0.3847, 0.0442], ["Si", 0.1333, 0.8734, 0.0483], ["Si", 0.6316, 0.381, 0.0396], ["Si", 0.6176, 0.8851, 0.045], ["Si", 0.2537, 0.9763, 0.0021], ["Si", 0.2383, 0.5083, 0.9976], ["Si", 0.7151, 0.0144, 0.9991], ["Si", 0.782, 0.4746, 0.9971], ["Ge", 0.9999, 0.2693, 0.9978], ["Ge", 0.0339, 0.7391, 0.0005], ["Ge", 0.521, 0.2331, 0.999], ["Ge", 0.4724, 0.7824, 0.0031], ["O", 0.8148, 0.2347, 0.566], ["O", 0.8116, 0.7699, 0.6238], ["O", 0.6163, 0.0869, 0.5488], ["O", 0.9483, 0.7092, 0.5291], ["Ga", 0.2095, 0.5676, 0.7543], ["Ga", 0.5123, 0.1895, 0.8932], ["Ga", 0.77, 0.0045, 0.9068], ["O", 0.3109, 0.3744, 0.8876], ["Ga", 0.8441, 0.9734, 0.8197], ["Ga", 0.6404, 0.939, 0.5209], ["O", 0.0052, 0.661, 0.6102], ["Ga", 0.1603, 0.353, 0.9143], ["O", 0.3368, 0.2795, 0.8092], ["O", 0.531, 0.7416, 0.863], ["O", 0.0128, 0.1182, 0.6263], ["Ga", 0.9535, 0.5392, 0.5281], ["O", 0.8636, 0.1272, 0.8385], ["O", 0.1575, 0.7325, 0.7587], ["Ga", 0.5647, 0.4798, 0.8646], ["O", 0.4342, 0.2305, 0.7189], ["O", 0.7535, 0.9412, 0.9581], ["O", 0.2268, 0.1022, 0.5796], ["Ga", 0.0884, 0.7146, 0.563], ["Ga", 0.8216, 0.4656, 0.9011], ["O", 0.6725, 0.3283, 0.7039], ["Ga", 0.4538, 0.6871, 0.9128], ["O", 0.2163, 0.5517, 0.6311], ["Ga", 0.1836, 0.4601, 0.584], ["O", 0.1275, 0.52, 0.9016], ["O", 0.058, 0.8845, 0.5873], ["Ga", 0.3855, 0.8677, 0.5077], ["O", 0.5394, 0.1915, 0.6293], ["O", 0.1188, 0.2383, 0.8686], ["O", 0.2959, 0.7319, 0.898], ["O", 0.4844, 0.279, 0.9453], ["Ga", 0.4426, 0.706, 0.8107], ["O", 0.6059, 0.6231, 0.4571], ["O", 0.8787, 0.7585, 0.735], ["O", 0.9409, 0.0994, 0.7247], ["O", 0.3801, 0.1158, 0.8753], ["Ga", 0.906, 0.3382, 0.5973], ["O", 0.2539, 0.9515, 0.5244], ["Ga", 0.9474, 0.9242, 0.728], ["O", 0.7976, 0.4909, 0.7351], ["Ga", 0.6709, 0.2423, 0.5352], ["O", 0.1575, 0.2268, 0.7116], ["O", 0.279, 0.2348, 0.4963], ["O", 0.3681, 0.629, 0.7644], ["O", 0.8667, 0.489, 0.5748], ["O", 0.2546, 0.3793, 0.9678], ["O", 0.1589, 0.968, 0.8769], ["O", 0.1872, 0.5012, 0.8104], ["Ga", 0.4694, 0.2411, 0.7773], ["O", 0.6066, 0.9263, 0.6248], ["O", 0.36, 0.8915, 0.7306], ["Ga", 0.8408, 0.6081, 0.6178], ["O", 0.3191, 0.5781, 0.9572], ["O", 0.9374, 0.0456, 0.9135], ["Ga", 0.3953, 0.3467, 0.5177], ["Ga", 0.2523, 0.1564, 0.8431], ["O", 0.8884, 0.9267, 0.6733], ["O", 0.1645, 0.0289, 0.9672], ["O", 0.6417, 0.8149, 0.7029], ["O", 0.723, 0.3053, 0.4869], ["O", 0.5063, 0.5262, 0.9158], ["O", 0.1122, 0.5501, 0.5441], ["Ga", 0.6378, 0.0794, 0.6063], ["Ga", 0.9281, 0.5931, 0.7297], ["O", 0.5813, 0.3177, 0.862], ["O", 0.1212, 0.632, 0.4538], ["Ga", 0.7323, 0.2426, 0.8435], ["O", 0.9703, 0.9113, 0.7903], ["O", 0.8732, 0.3652, 0.9954], ["O", 0.3341, 0.7513, 0.4745], ["O", 0.3411, 0.842, 0.8186], ["Ga", 0.547, 0.5569, 0.6479], ["Ga", 0.0784, 0.9567, 0.9257], ["O", 0.7057, 0.5241, 0.6385], ["O", 0.5353, 0.755, 0.9544], ["O", 0.8062, 0.9554, 0.5437], ["Ga", 0.1831, 0.6537, 0.9308], ["O", 0.7353, 0.9443, 0.777], ["Ga", 0.5685, 0.2124, 0.6854], ["Ga", 0.6961, 0.3666, 0.76], ["Ga", 0.1705, 0.1015, 0.5228], ["Ga", 0.4506, 0.5039, 0.7371], ["O", 0.0125, 0.1089, 0.533], ["O", 0.7071, 0.5625, 0.8677], ["O", 0.914, 0.5511, 0.6687], ["O", 0.7742, 0.391, 0.8102], ["O", 0.0845, 0.5429, 0.7168], ["O", 0.1136, 0.949, 0.7214], ["O", 0.3028, 0.4425, 0.7259], ["Ga", 0.7124, 0.7834, 0.7555], ["O", 0.3515, 0.8802, 0.9858], ["O", 0.6564, 0.2082, 0.7862], ["O", 0.0964, 0.7318, 0.8451], ["Ga", 0.897, 0.1309, 0.6673], ["Ga", 0.0814, 0.598, 0.6612], ["Ga", 0.4309, 0.3139, 0.607], ["O", 0.7937, 0.0693, 0.6232], ["O", 0.3269, 0.7167, 0.6851], ["Ga", 0.9011, 0.0804, 0.5728], ["Ga", 0.3197, 0.4276, 0.8325], ["O", 0.218, 0.0706, 0.7918], ["O", 0.6259, 0.121, 0.984], ["O", 0.4713, 0.4168, 0.6479], ["Ga", 0.152, 0.2001, 0.617], ["O", 0.2887, 0.2664, 0.6405], ["O", 0.732, 0.8214, 0.485], ["Ga", 0.2137, 0.8182, 0.7115], ["O", 0.8356, 0.3053, 0.8886], ["Ga", 0.2246, 0.9284, 0.5833], ["O", 0.6617, 0.1145, 0.8856], ["Ga", 0.3506, 0.9689, 0.7801], ["Ga", 0.4885, 0.8374, 0.6022], ["Ga", 0.4701, 0.7593, 0.7182], ["O", 0.0692, 0.7893, 0.9454], ["O", 0.6334, 0.116, 0.449], ["O", 0.9686, 0.5989, 0.7896], ["O", 0.4258, 0.4304, 0.4714], ["O", 0.4739, 0.6771, 0.617], ["Ga", 0.2262, 0.8332, 0.8585], ["O", 0.0742, 0.3396, 0.5964], ["Ga", 0.73, 0.8751, 0.6593], ["Ga", 0.6912, 0.7405, 0.8556], ["O", 0.943, 0.4657, 0.479], ["Ga", 0.9641, 0.194, 0.8872], ["O", 0.7666, 0.5208, 0.9499], ["O", 0.439, 0.5415, 0.8345], ["O", 0.4807, 0.069, 0.7826], ["Ga", 0.1158, 0.1028, 0.7412], ["O", 0.5488, 0.7675, 0.7719], ["O", 0.65, 0.0785, 0.7027], ["O", 0.5366, 0.602, 0.7036], ["Ga", 0.6334, 0.0598, 0.758], ["O", 0.2449, 0.7456, 0.5743], ["O", 0.5133, 0.8472, 0.546], ["O", 0.0976, 0.7656, 0.6706], ["O", 0.9246, 0.5347, 0.8639], ["O", 0.7784, 0.882, 0.8654], ["Ga", 0.2939, 0.2999, 0.6972], ["O", 0.3216, 0.3882, 0.5672], ["O", 0.3436, 0.8899, 0.6217], ["O", 0.0352, 0.2738, 0.9419], ["Ga", 0.3927, 0.423, 0.9352], ["Ga", 0.078, 0.5652, 0.8477], ["O", 0.5053, 0.9551, 0.4804], ["O", 0.9891, 0.8986, 0.4718], ["Ga", 0.9773, 0.826, 0.6342], ["O", 0.1343, 0.1059, 0.4592], ["O", 0.5246, 0.3089, 0.5521], ["Ga", 0.0283, 0.758, 0.792], ["Ga", 0.8266, 0.5458, 0.8162], ["O", 0.5341, 0.4027, 0.7713], ["O", 0.7535, 0.6951, 0.8052], ["Ga", 0.884, 0.8495, 0.51], ["Ga", 0.786, 0.4287, 0.679], ["O", 0.1215, 0.6037, 0.986], ["Ga", 0.3058, 0.7009, 0.6277], ["O", 0.868, 0.3027, 0.653]]}, "definitions": "The barrier for holes is the channel's valence edge less the insulator's, and that for electrons is the insulator's conduction edge less the channel's. By our own rule, the glass's valence edge passes over one filled level for every 20 anions, which in oxides usually puts it 0.2 to 0.7 eV under the highest, and with nitrogen can put it further. Its conduction edge passes over up to as many empty levels that are spread over fewer than ten atoms.", "run_times": ["r²SCAN and HSE06 on the channel's crystal in our DFT code (8 atoms): 227 s on 16 vCPUs (AMD EPYC).", "melt, quench and vibrations of the glass with PET-MAD, 6 runs (125 atoms): 2,142 to 2,286 s each on 4 vCPUs (AMD EPYC).", "r²SCAN relaxation of the glass in our DFT code, 6 runs (125 atoms): 135 to 645 s each on 16 vCPUs (AMD EPYC, Intel Xeon).", "levels of the glass in our DFT code, once with HSE06 and twice with dielectric-dependent PBE0, 6 runs (125 atoms): 434 to 827 s each on 16 vCPUs (AMD EPYC).", "melt and quench of the insulator on the channel with PET-MAD, 10 runs (249 atoms): 678 to 1,497 s each on 16 vCPUs (AMD EPYC, Intel Xeon).", "r²SCAN relaxation of the stack in our DFT code, 10 runs (249 atoms): 292 to 657 s each on 16 vCPUs (AMD EPYC, Intel Xeon)."]}